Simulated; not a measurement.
{"reaction": "[Cd(H₃SiO₄)(H₂O)₅]⁺ + H₃SiO₄⁻ ⇌ [Cd(H₃SiO₄)₂(H₂O)₄] + H₂O", "what": "Binding of H₃SiO₄⁻, to give Cd(II) with 2 × silicate, at a net charge of 0", "ligand": {"name": "silicate", "as_a_neutral_molecule": "H₄SiO₄", "SMILES_without_its_movable_protons,_and_with_its_donors_numbered": "[O-:1][Si]([O-:2])([O-:3])[O-:4]"}, "about": "An equilibrium in water at 25 °C and infinite dilution, of the sort that decides what wet etches, cleans and polishes dissolve and keep in solution. A complex here has one central atom, and is given in its lowest form found, with whatever number of bound waters that has. Ions and ligands are crossed to fill series, so many of these species would really precipitate, polymerise or react further, or form too slowly to be seen, and none of that is considered.", "series": ["Binding of H₃SiO₄⁻, to give M(II) with 2 × silicate, at a net charge of 0", "Binding of L, with a charge of −1, to give Cd(II) with 2 × L, at a net charge of 0", "Binding of H₃SiO₄⁻, to give Cd(II) with n × silicate, at a net charge of +2 − n"], "method": {"solvent": "There are two models of the water, both inside a continuum. The fuller one gives each solute 12 explicit outer waters, beyond any that are bound to its centre. The other has no outer waters. The continuum has no hydrogen bonds, and hydrates small or highly charged ions too weakly, so without outer waters a reaction that neutralises charge is often too favourable by many powers of ten.", "structures": "The learned potential OrbMol-v2, with a cheap continuum and corrections from DFT, searched the number of bound waters, the donors, the protons' places, the shape and the conformation. The lowest forms were then relaxed in B3LYP-D4 by PySCF, in C-PCM water with SMD's radii, with def2-SVP on H to F, def2-TZVP on heavier atoms (less the main groups' f functions), and diffuse functions on N, chalcogens and halogens. They were ranked by their free energy in ωB97M-V, the main method, less 8 kJ/mol for each bound water, which is our estimate of its gain from outer waters. The lowest was given outer waters, as were any close second and any likely form with one or two more bound waters, which may last only among outer ones. The lowest of those was then taken, by that method and the potential's vibrations, or by DFT's own where those were in doubt. It's used in every method. The model with no outer waters uses the form from which that cluster was begun, which needn't be its own lowest. Except under its clusters, a species is described below as it is with no outer waters.", "outer_waters": "The learned potential searched about 250 arrangements of the outer waters on that form, and B3LYP-D4 relaxed the whole of the likeliest cluster in which the solute keeps its protons and ligands. Its vibrations are from one-sided differences of DFT's forces, less the potential's estimate of their anharmonic error. A solute X has the chemical potential of X(H₂O)₁₂, less that of (H₂O)₁₂ at a twelfth of the liquid's concentration. One minimum so stands for the liquid's many arrangements. Bound waters may come off as it relaxes, which leaves more than 12 outer ones, and those further ones are subtracted at water's own chemical potential. The solute's conformation isn't searched again among the waters, so it may keep an inner hydrogen bond that they would really open. A free ligand, or an ion with only water's ligands, usually has the mean of two or three independent searches. Any CCSD(T) value with outer waters is ωB97M-V's, plus what CCSD(T) changes in the reaction without them, in which each proton is for this counted as H₃O⁺ less H₂O. There is none if a species has another form among the waters.", "free_energies": "All methods share the terms for nuclear motion: a rigid rotor with B3LYP-D4's unscaled harmonic vibrations, from differences of its forces, with Grimme's free-rotor entropy for modes under about 100 cm⁻¹. Small imaginary wavenumbers, which waters' nearly free turns often give, count as real. The terms include the spin's multiplicity and the symmetry number, which for a complex and its clusters is that of its donors on the nearest ideal polyhedron, halved if it's chiral and its ligand isn't. A linear complex has the whole molecule's, if that is larger. Other forms, conformers and orbital degeneracy aren't counted. Solutes are at 1 mol/L, and water is the pure liquid.", "energies": "Final energies are single points by PySCF, in the def2-TZVPD basis with density fitting, in SMD's continuum of water at 25 °C, with SMD18's radii for Br and I and at least 2 Å for each metal. Elements past Kr have def2's scalar-relativistic core potentials, and there is no other relativity, no spin–orbit coupling and no counterpoise correction. The second continuum is C-PCM, with 1.2 times the van der Waals radii (1.32 Å for H, and at least 2.4 Å for metals) and no surface tensions. The values in a vacuum are on the same structures. There most ions with two or more negative charges don't bind their last electrons, which only the basis holds in.", "water": "With outer waters, a water molecule's chemical potential is the step from (H₂O)₁₂ to (H₂O)₁₃, by the means of about 16 searches of each. Without them, it's that of one molecule in the continuum, at 55.34 mol/L.", "properties": "Charges, spins and Wiberg's bond orders are of ωB97M-V's orbitals in SMD, in intrinsic atomic orbitals that are built on the free atoms' Hartree–Fock orbitals. The frontier levels are that calculation's too, where the lowest empty one is often a diffuse state, and the dipole is about the centre of mass.", "tests": "Of 464 species that were searched again with twice the starts, 13 came out over 14 kJ/mol lower with outer waters, which is 2.5 powers of ten in a constant, and 13 as much higher. The largest fall was 25 kJ/mol. Of 925 searches of outer waters on ions that had several, 1 ended over 25 kJ/mol above their middle one, or the lower of two. Such a stray is left out, but wouldn't be noticed in a complex with a ligand, which nearly always has only one. In 189 reactions with no outer waters, ωB97M-V/def2-QZVPPD was 2.9 kJ/mol from the main method on average (4.2% of their free energies' mean size). In 189 reactions with no outer waters, ωB97M-V by Psi4 was 0.9 kJ/mol from the main method on average (1.3% of their free energies' mean size).", "runs": "The runs below include those on rival forms, whose warnings needn't apply to the forms that are used."}, "results": [{"model": "with 12 outer waters", "equation": "[Cd(H₃SiO₄)(H₂O)₅]⁺ + H₃SiO₄⁻ ⇌ [Cd(H₃SiO₄)₂(H₂O)₄] + H₂O", "known_error": "Against 553 binding constants that were measured, or follow from measured constants, ωB97M-V's values with 12 outer waters were 2.5 powers of ten off on average (50% of their mean size), with a mean error of +1.8. The other methods' average misses were: PBE0-D3(BJ) 3.3, r²SCAN-D4 2.9, CCSD(T) 2.5 (on 131). Between like-charged cases that differ only in the ion or the ligand, the 2741 changes were off by 67% of their measured mean size, and 92% of the 1754 of a power of ten or more had the right sign. Within one oxidation state, the 2708 changes were off by 67% of their measured mean size, and 92% of the 1736 of a power of ten or more had the right sign. The check of ωB97M-V, whose marks were 2 powers of ten, 50% and 85%, was missed. For the 270 with a ligand that we class, like this one, as binding by one donor, the mean error was +0.3, with a standard deviation of 1.9. For the 47 with this case's charges, the mean error was +0.0, with a standard deviation of 2.1. For the 25 with this ion, the mean error was +1.1, with a standard deviation of 2.6. For the 5 with this ligand, the mean error was −0.6, with a standard deviation of 1.7.", "scatter": "Independent searches of one solute's outer waters scatter by about 6 kJ/mol, which here is a standard deviation of about 1.5 in the value.", "log₁₀ K of binding": {"ωB97M-V": 3.7, "PBE0-D3(BJ)": 2.7, "r²SCAN-D4": 2.7}, "agreement": "The 3 methods agree in sign, and span 1.0, or 27% of ωB97M-V's value. They share the structures and the model of the water, whose errors aren't in that spread."}, {"model": "with no outer waters", "equation": "[Cd(H₃SiO₄)(H₂O)₅]⁺ + H₃SiO₄⁻ ⇌ [Cd(H₃SiO₄)₂(H₂O)₄] + H₂O", "known_error": "Against 553 binding constants that were measured, or follow from measured constants, ωB97M-V's values with no outer waters were 9.3 powers of ten off on average (185% of their mean size), with a mean error of +9.3. The other methods' average misses were: PBE0-D3(BJ) 10.0, r²SCAN-D4 10.1, LC-ωPBE-D3(BJ) 10.4, CCSD(T) 9.1 (on 188). Between like-charged cases that differ only in the ion or the ligand, the 2741 changes were off by 121% of their measured mean size, and 93% of the 1754 of a power of ten or more had the right sign. Within one oxidation state, the 2708 changes were off by 120% of their measured mean size, and 93% of the 1736 of a power of ten or more had the right sign. The check of ωB97M-V, whose marks were 2 powers of ten, 50% and 85%, was missed. For the 270 with a ligand that we class, like this one, as binding by one donor, the mean error was +6.9, with a standard deviation of 5.1. For the 47 with this case's charges, the mean error was +7.4, with a standard deviation of 4.2. For the 25 with this ion, the mean error was +6.9, with a standard deviation of 4.5. For the 5 with this ligand, the mean error was +8.7, with a standard deviation of 4.0.", "log₁₀ K of binding": {"ωB97M-V": 8.1, "PBE0-D3(BJ)": 8.2, "r²SCAN-D4": 8.9, "LC-ωPBE-D3(BJ)": 8.3}, "agreement": "The 4 methods agree in sign, and span 0.8, or 10% of ωB97M-V's value. They share the structures and the model of the water, whose errors aren't in that spread.", "in_another_continuum": {"ωB97M-V in C-PCM": 11.4}}], "free_energy's_parts_kJ_per_mol": {"ωB97M-V energy in a vacuum": -420.0, "ωB97M-V SMD solvation": 344.2, "B3LYP-D4 nuclear motion, with spin and symmetry": 29.8, "total with no outer waters": -46.0, "ωB97M-V change to the model with outer waters": 24.7, "total with 12 outer waters": -21.3}, "species": [{"species": "[Cd(H₃SiO₄)(H₂O)₅]⁺", "spin": "singlet", "coordination_number": 6, "shape": "octahedral", "opposite_each_other": ["H₂O and H₂O", "H₂O and H₂O", "H₂O and O of H₃SiO₄"], "bonds_to_the_centre": [{"donor": "O of H₃SiO₄", "B3LYP-D4_lengths_Å": [2.198], "ωB97M-V_bond_orders": [0.17]}, {"donor": "H₂O", "B3LYP-D4_lengths_Å": [2.352, 2.364, 2.366, 2.391, 2.397], "ωB97M-V_bond_orders": [0.1, 0.1, 0.1, 0.09, 0.09]}], "ωB97M-V_charges_e": {"Cd": 1.59, "H₃SiO₄": -0.77, "H₂O, on average": 0.04}, "the_ligands'_movable_protons_are_on": {"O": 3}, "most_positive_proton": {"on": "O", "ωB97M-V_charge_e": 0.431, "B3LYP-D4_bond_length_Å": 0.971}, "ωB97M-V_levels_eV": {"highest filled": -10.576, "lowest empty": 0.272}, "ωB97M-V_dipole_D": 12.1, "ωB97M-V_SMD_solvation_energy_kJ_per_mol": -367.1, "B3LYP-D4_zero_point_energy_kJ_per_mol": 442.2, "symmetry_number": 4, "searched": {"relaxations by the learned potential": 660, "constitutions ranked by DFT": 52, "forms that DFT began to relax": 17}, "other_forms": [{"form": "[Cd(H₃SiO₄)(H₂O)₆]⁺", "spin": "singlet", "shape": "pentagonal bipyramidal", "donors": {"O of H₃SiO₄": 1, "H₂O": 6}, "the_ligands'_movable_protons_are_on": {"O": 3}, "free_energy_above_it_with_no_outer_waters_kJ_per_mol": {"ωB97M-V": 16.1, "PBE0-D3(BJ)": 19.2, "r²SCAN-D4": 13.8, "LC-ωPBE-D3(BJ)": 21.7}}, {"form": "[Cd(H₃SiO₄)(H₂O)₄]⁺", "spin": "singlet", "shape": "trigonal bipyramidal", "donors": {"O of H₃SiO₄": 1, "H₂O": 4}, "the_ligands'_movable_protons_are_on": {"O": 3}, "free_energy_above_it_with_no_outer_waters_kJ_per_mol": {"ωB97M-V": 7.6, "PBE0-D3(BJ)": 4.7, "r²SCAN-D4": 10.9, "LC-ωPBE-D3(BJ)": 3.2}}], "forms_compared_with_outer_waters": {"about": "Each is from its own search, and as DFT left it. Their free energies are by ωB97M-V and the learned potential's vibrations, and are unsure by about 10 kJ/mol. ", "forms": [{"form": "[Cd(H₃SiO₄)(H₂O)₅]⁺", "spin": "singlet", "shape": "octahedral", "donors": {"O of H₃SiO₄": 1, "H₂O": 5}, "the_ligands'_movable_protons_are_on": {"O": 3}, "free_energy_kJ_per_mol": 0}, {"form": "[Cd(H₃SiO₄)(H₂O)₆]⁺", "spin": "singlet", "shape": "pentagonal bipyramidal", "donors": {"O of H₃SiO₄": 1, "H₂O": 6}, "the_ligands'_movable_protons_are_on": {"O": 3}, "free_energy_kJ_per_mol": 5}]}, "its_clusters_with_outer_waters": [{"hydrogen_bonds_given_to_the_outer_waters": 11, "hydrogen_bonds_taken_from_them": 6, "ωB97M-V_charge_on_them_e": 0.36, "B3LYP-D4_bonds_to_the_centre_Å": {"O of H₃SiO₄": [2.216], "H₂O": [2.351, 2.358, 2.37, 2.42, 2.421]}, "ωB97M-V_chemical_potential_less_that_with_no_outer_waters_kJ_per_mol": -23.6}]}, {"species": "H₃SiO₄⁻", "spin": "singlet", "the_ligands'_movable_protons_are_on": {"O": 3}, "most_positive_proton": {"on": "O", "ωB97M-V_charge_e": 0.409, "B3LYP-D4_bond_length_Å": 0.968}, "ωB97M-V_most_negative_donor's_charge_e": -1.24, "ωB97M-V_levels_eV": {"highest filled": -9.673, "lowest empty": 0.75}, "ωB97M-V_dipole_D": 2.56, "ωB97M-V_SMD_solvation_energy_kJ_per_mol": -328.1, "B3LYP-D4_zero_point_energy_kJ_per_mol": 118.1, "symmetry_number": 3, "searched": {"relaxations by the learned potential": 176, "constitutions ranked by DFT": 1, "forms that DFT began to relax": 5}, "its_clusters_with_outer_waters": [{"hydrogen_bonds_given_to_the_outer_waters": 3, "hydrogen_bonds_taken_from_them": 6, "ωB97M-V_charge_on_them_e": -0.26, "ωB97M-V_chemical_potential_less_that_with_no_outer_waters_kJ_per_mol": -28.3}, {"hydrogen_bonds_given_to_the_outer_waters": 3, "hydrogen_bonds_taken_from_them": 6, "ωB97M-V_charge_on_them_e": -0.26, "ωB97M-V_chemical_potential_less_that_with_no_outer_waters_kJ_per_mol": -24.0}, {"hydrogen_bonds_given_to_the_outer_waters": 3, "hydrogen_bonds_taken_from_them": 6, "ωB97M-V_charge_on_them_e": -0.25, "ωB97M-V_chemical_potential_less_that_with_no_outer_waters_kJ_per_mol": -29.5}]}, {"species": "[Cd(H₃SiO₄)₂(H₂O)₄]", "spin": "singlet", "coordination_number": 6, "shape": "octahedral", "opposite_each_other": ["H₂O and H₂O", "H₂O and O of H₃SiO₄", "H₂O and O of H₃SiO₄"], "bonds_to_the_centre": [{"donor": "O of H₃SiO₄", "B3LYP-D4_lengths_Å": [2.21, 2.273], "ωB97M-V_bond_orders": [0.17, 0.13]}, {"donor": "H₂O", "B3LYP-D4_lengths_Å": [2.371, 2.371, 2.385, 2.525], "ωB97M-V_bond_orders": [0.09, 0.1, 0.1, 0.06]}], "ωB97M-V_charges_e": {"Cd": 1.58, "H₃SiO₄, on average": -0.88, "H₂O, on average": 0.04}, "the_ligands'_movable_protons_are_on": {"O": 6}, "most_positive_proton": {"on": "O", "ωB97M-V_charge_e": 0.43, "B3LYP-D4_bond_length_Å": 0.971}, "ωB97M-V_levels_eV": {"highest filled": -10.133, "lowest empty": 0.329}, "ωB97M-V_dipole_D": 26.63, "ωB97M-V_SMD_solvation_energy_kJ_per_mol": -320.3, "B3LYP-D4_zero_point_energy_kJ_per_mol": 508.3, "symmetry_number": 2, "searched": {"relaxations by the learned potential": 308, "constitutions ranked by DFT": 32, "forms that DFT began to relax": 9}, "other_forms": [{"form": "[Cd(H₃SiO₄)₂(H₂O)₃]", "spin": "singlet", "shape": "trigonal bipyramidal", "donors": {"O of H₃SiO₄": 2, "H₂O": 3}, "the_ligands'_movable_protons_are_on": {"O": 6}, "free_energy_above_it_with_no_outer_waters_kJ_per_mol": {"ωB97M-V": 10.8, "PBE0-D3(BJ)": 6.1, "r²SCAN-D4": 14.9, "LC-ωPBE-D3(BJ)": 6.1}}], "B3LYP-D4_harmonic_wavenumbers_cm⁻¹": "68i 11 40 47 63 65 72 78 87 100 110 120 122 131 140 151 156 165 184 194 217 234 235 242 272 282 297 305 323 326 347 365 375 384 387 390 397 400 407 440 448 472 485 499 620 635 736 745 764 779 797 803 806 826 831 896 902 906 985 1012 1039 1075 1146 1569 1574 1575 1593 3332 3489 3501 3579 3615 3751 3753 3802 3804 3815 3818 3822 3828 3829", "B3LYP-D4_atoms_Å": "Cd 0.000 0.000 0.000; O 3.234 2.053 2.984; Si 2.175 0.875 2.526; O 0.980 1.312 1.576; O 3.024 -0.311 1.690; O 1.691 0.276 3.982; O -1.311 1.556 3.029; Si -1.815 0.024 2.672; O -1.889 -0.283 1.110; O -3.250 -0.057 3.487; O -0.745 -1.038 3.410; O 0.816 -2.030 1.261; O -0.674 -1.392 -1.797; O -0.546 1.841 -1.391; O 2.186 -0.137 -0.944; H 3.700 2.533 2.284; H 3.859 -0.633 2.063; H 0.834 -0.204 3.954; H -0.458 1.718 2.549; H -3.724 -0.901 3.468; H -0.291 -1.626 2.771; H 0.822 -2.852 0.748; H 1.754 -1.797 1.414; H -1.155 -2.174 -1.480; H 0.092 -1.748 -2.277; H -0.931 1.551 -2.234; H 0.245 2.347 -1.639; H 2.721 -0.266 -0.129; H 2.303 -0.950 -1.462", "its_clusters_with_outer_waters": [{"hydrogen_bonds_given_to_the_outer_waters": 8, "hydrogen_bonds_taken_from_them": 7, "ωB97M-V_charge_on_them_e": 0.1, "B3LYP-D4_bonds_to_the_centre_Å": {"O of H₃SiO₄": [2.249, 2.29], "H₂O": [2.335, 2.381, 2.408, 2.44]}, "ωB97M-V_chemical_potential_less_that_with_no_outer_waters_kJ_per_mol": -35.2}], "the_first_cluster's_B3LYP-D4_atoms_Å": "Cd 0.000 0.000 0.000; O 2.206 3.103 2.976; Si 1.441 1.687 2.664; O 0.398 1.721 1.457; O 2.599 0.545 2.253; O 0.737 1.253 4.090; O -2.208 2.080 2.028; Si -2.466 0.470 2.232; O -1.974 -0.427 0.989; O -4.084 0.289 2.495; O -1.655 0.061 3.623; O 1.046 -1.603 1.513; O -0.152 -1.604 -1.690; O -0.547 1.516 -1.752; O 2.301 0.333 -0.628; H 2.624 3.530 2.185; H 3.387 0.472 2.814; H -0.177 0.880 3.985; H -1.246 2.213 1.818; H -4.533 -0.449 2.007; H -1.321 -0.875 3.669; H 1.408 -2.398 1.052; H 1.804 -1.077 1.844; H -0.492 -2.460 -1.332; H 0.780 -1.795 -1.939; H -1.534 1.646 -1.811; H -0.288 1.122 -2.599; H 2.731 0.378 0.248; H 2.576 -0.525 -1.026; O -3.216 1.781 -1.781; H -3.596 1.996 -2.646; H -3.475 0.843 -1.603; O -0.927 -3.971 -0.554; H -1.367 -4.661 -1.072; H -1.553 -3.724 0.181; O 1.708 -3.852 0.121; H 2.081 -4.637 0.549; H 0.771 -4.072 -0.110; O 0.604 3.701 -0.314; H 0.337 3.196 -1.105; H 0.499 3.014 0.402; O 2.579 -2.133 -1.802; H 2.448 -2.871 -1.160; H 3.173 -2.463 -2.492; O -0.591 -2.424 3.537; H -1.306 -2.878 3.045; H 0.044 -2.167 2.823; O -5.128 -1.787 1.072; H -4.765 -1.528 0.192; H -6.089 -1.836 0.959; O -2.421 -3.017 1.461; H -2.222 -2.055 1.269; H -3.392 -3.058 1.430; O 1.414 -1.204 5.357; H 0.730 -1.753 4.936; H 1.280 -0.321 4.955; O 3.123 4.177 0.625; H 3.781 3.605 0.201; H 2.284 4.025 0.120; O -3.625 -0.813 -1.018; H -3.220 -1.447 -1.629; H -2.949 -0.676 -0.285; O -4.792 -0.210 5.150; H -4.536 -0.027 4.218; H -3.954 -0.417 5.590"}], "run_times": ["a search by a learned potential (OrbMol-v2, with a cheap continuum), with single points by B3LYP-D4 in C-PCM water in PySCF (27 atoms): 353 s on 16 vCPUs (AMD EPYC).", "relaxation of the likeliest forms by B3LYP-D4 in C-PCM water, in PySCF, 3 runs (24 to 27 atoms): 143 to 1,062 s each on 8 vCPUs (AMD EPYC, Intel Xeon).", "a search by a learned potential (OrbMol-v2, with a cheap continuum), with single points and forces by B3LYP-D4 in C-PCM water in PySCF, 3 runs (27 to 32 atoms): 527 to 923 s each on 16 vCPUs (AMD EPYC, Intel Xeon).", "a search by a learned potential (OrbMol-v2, with a cheap continuum), with single points by B3LYP-D4 in C-PCM water in PySCF, 2 runs (3 to 8 atoms): 18 to 67 s each on 8 vCPUs (AMD EPYC).", "relaxation of the likeliest forms by B3LYP-D4 in C-PCM water, in PySCF, 2 runs (3 to 8 atoms): 17 to 177 s each on 4 vCPUs (AMD EPYC).", "vibrations by B3LYP-D4 in C-PCM water, in PySCF, 2 runs (3 to 8 atoms): 5 to 91 s each on 4 vCPUs (AMD EPYC).", "def2-TZVPD single points in PySCF, in four functionals in SMD water, and in ωB97M-V also in C-PCM and a vacuum, 11 runs (3 to 24 atoms): 11 to 1,156 s each on 4 vCPUs (AMD EPYC, Intel Xeon).", "def2-TZVPD single points in PySCF, in four functionals in SMD water, and in ωB97M-V also in C-PCM and a vacuum, 6 runs (26 to 29 atoms): 671 to 985 s each on 8 vCPUs (AMD EPYC, Intel Xeon).", "vibrations by B3LYP-D4 in C-PCM water, in PySCF, 4 runs (21 to 27 atoms): 528 to 1,284 s each on 16 vCPUs (AMD EPYC, Intel Xeon).", "a search of outer waters by a learned potential (OrbMol-v2, with a cheap continuum), 7 runs (44 to 68 atoms): 538 to 1,458 s each on 32 vCPUs (AMD EPYC, Intel Xeon).", "relaxation with outer waters by B3LYP-D4 in C-PCM water, in PySCF, 4 runs (60 to 68 atoms): 738 to 1,580 s each on 32 vCPUs (AMD EPYC, Intel Xeon).", "def2-TZVPD single points in PySCF, in three functionals in SMD water, 3 runs (60 to 65 atoms): 801 to 1,155 s each on 32 vCPUs (AMD EPYC, Intel Xeon).", "vibrations with outer waters by B3LYP-D4 in C-PCM water, in PySCF, 11 runs (44 to 65 atoms): 1,371 to 5,916 s each on 32 vCPUs (AMD EPYC, Intel Xeon).", "relaxation with outer waters by B3LYP-D4 in C-PCM water, in PySCF, 3 runs (44 atoms): 348 to 768 s each on 16 vCPUs (AMD EPYC, Intel Xeon).", "def2-TZVPD single points in PySCF, in three functionals in SMD water, 3 runs (44 atoms): 546 to 598 s each on 16 vCPUs (AMD EPYC, Intel Xeon).", "relaxation of the likeliest forms by B3LYP-D4 in C-PCM water, in PySCF (32 atoms): 1,666 s on 16 vCPUs (AMD EPYC).", "vibrations by B3LYP-D4 in C-PCM water, in PySCF (29 atoms): 1,211 s on 32 vCPUs (AMD EPYC).", "a search for forms with more bound waters by a learned potential (OrbMol-v2, with a cheap continuum), with single points by B3LYP-D4 in C-PCM water in PySCF (32 atoms): 119 s on 8 vCPUs (AMD EPYC).", "def2-TZVPD single points in PySCF, in three functionals in SMD water (68 atoms): 1,141 s on 60 vCPUs (Intel Xeon)."]}